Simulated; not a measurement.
{"formula": "TaVFe4", "space_group": "F-43m", "property": "orbital make-up of the electronic states", "method": {"name": "r²SCAN, with Löwdin's projections of the states", "program": "our DFT code", "known_error": "In our tests on 61 crystals, our DFT code and VASP agreed within 0.05 eV on a centre and 1 point on a share nine times in ten, but another choice of orbitals often changes a share by 10 to 60% of itself, and typically moves a centre by 0.1 eV, or by 0.3 for an early metal's d and 0.7 for a metal's p."}, "notes": ["Our DFT code projects the states on free atoms' orbitals, made orthogonal by Löwdin's method, and our own script averages over energy, so counts and shares are approximate.", "A shell's centre is the mean energy of the middle 80% of its filled states, over all its element's atoms, and its marks are the means around their 10% and 90% points. Its count includes its share of the bonds, so a formally empty shell has one too.", "Energies are from the Fermi level, and states are counted down to −12 eV, or −17 for Ta 5d and V 3d. A shell may have gaps between its marks, so its centre is a mean and needn't be a level. Weight in a distant band can pull a mark far out, and the centre too.", "Densities of states are of both spins, and are converged to about 5%, except beside narrow peaks and in dips. Those at the Fermi level are averaged over about 0.1 eV, so beside a steep edge they take in its tail.", "The rest of the states lies in shells that aren't named, such as most elements' outer s, or in no orbital, as between the atoms. Most metals' empty p shells aren't projected on, so their neighbours' counts and shares take in part of that weight.", "These states are calculated without spin–orbit coupling, which would split Ta 5d.", "The remaining notes are on the crystal's structure and ground state.", "r²SCAN puts the magnetic metals Cr, Fe and Co too low in energy beside many of their compounds, so one that has been made can seem unstable, most of all where that element is among its competing phases.", "r²SCAN can give a metal moments that are too large, or that the real one lacks, and can choose the wrong order."], "values": {"filled_shells": {"Ta 5d": {"electrons_per_atom": 4.1, "centre_eV": -2.78, "lower_mark_eV": -4.8, "upper_mark_eV": -0.7}, "V 3d": {"electrons_per_atom": 3.8, "centre_eV": -2.11, "lower_mark_eV": -4.3, "upper_mark_eV": -0.3}, "Fe 3d": {"electrons_per_atom": 6.8, "centre_eV": -2.68, "lower_mark_eV": -4.6, "upper_mark_eV": -1.0}}, "states_at_the_fermi_level_per_eV_per_atom": 0.89, "mean_states_per_eV_per_atom_in_ranges_from_the_fermi_level": {"−1.5 to 0 eV": 0.85, "−0.3 to 0 eV": 1.03, "0 to 0.3 eV": 0.84, "0 to 1.5 eV": 1.17}, "shares_at_the_fermi_level_percent": {"Fe 3d": 52, "V 3d": 23, "Ta 5d": 14, "the rest": 10}, "states_at_the_fermi_level_per_eV_per_atom_of_its_element": {"Ta 5d": 0.77, "V 3d": 1.25, "Fe 3d": 0.69}}, "structure": {"cell": {"a": 6.761}, "sites": [["Ta", "4a", 0, 0, 0], ["V", "4c", 0.25, 0.25, 0.25], ["Fe", "16e", 0.6248, 0.6248, 0.6248]], "relaxed_in": "r²SCAN", "starting_structure": "a calculated one from the Alexandria database"}, "ground_state": {"method": "r²SCAN", "program": "our DFT code", "energy_above_hull_meV_per_atom": 100, "magnetic_order": "ferrimagnetic"}, "notes_on_the_results": {"notes": ["Within 1.5 eV of the Fermi level the density of states, per eV and atom and averaged over about 0.1 eV, is highest (1.83) at the lower end of that range. Within 1.5 eV of the Fermi level it is lowest (0.54) at −1.05 eV."]}, "run_times": {"this_property": ["Our DFT code, r²SCAN single point with density of states (6 atoms, 9×9×9 k-mesh, 17×17×17 k-mesh for the density of states, spin-polarised): 72 s on 4 vCPUs (AMD EPYC)."]}}